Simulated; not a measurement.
{"formula": "Ag4AlF7", "space_group": "C2/m", "property": "point defect", "of": {"defect": "Al vacancy"}, "method": {"name": "r²SCAN supercell at one k-point, searched from several starting structures in PBEsol, corrected for its size, and set against HSE06's band edges", "program": "VASP 6.6.1, with our DFT code for the band edges and the permittivity, and pydefect 0.10.1 for the correction", "known_error": "This sort of defect wasn't checked systematically, but donors' levels deeper than 0.1 eV were 0.4 eV from measured ones on average, and anion vacancies' 0.6 eV; formation energies were 0.5 eV off for Schottky and Frenkel pairs, nearly all in halides, and a like calculation of neutral oxygen vacancies was 0.8 eV off."}, "notes": ["The remaining notes are on the crystal's structure and ground state.", "r²SCAN puts Cu's and Ag's filled d levels too high, so such a compound's gap is typically 1 to 2 eV too narrow, and can close."], "caution": "Some of these results are doubtful; see the notes after them.", "values": {"stable_charges": null, "transition_levels": null, "formation_energy_with_fermi_level_at_valence_band_top_eV": null, "formation_energy_with_fermi_level_in_mid_gap_eV": null}, "structure": {"cell": {"a": 16.901, "b": 3.755, "c": 5.454, "beta": 104.97}, "sites": [["Ag", "4i", 0.3061, 0, 0.817], ["Ag", "4i", 0.4108, 0, 0.4538], ["Al", "2a", 0, 0, 0], ["F", "2b", 0, 0.5, 0], ["F", "4i", 0.0581, 0, 0.7716], ["F", "4i", 0.0933, 0, 0.2485], ["F", "4i", 0.274, 0, 0.2447]], "relaxed_in": "r²SCAN", "starting_structure": "a calculated one from the Alexandria database"}, "ground_state": {"method": "r²SCAN", "program": "our DFT code", "energy_above_hull_meV_per_atom": 47, "magnetic_order": "none"}, "notes_on_the_results": {"notes": ["Charges from +1 to −3 were calculated, in a supercell of 72 atoms whose images lie 10.4 Å apart. There, at one mean-value k-point, away from Γ, VASP relaxed 13 defect structures with PBEsol, and then, with r²SCAN, the best at each charge that the defect held. A relaxation stops, often at its first step in the second functional, once it is predicted to gain under 4 meV more in the first or 8 meV in the second, and that gain is counted. One that runs out of steps may have up to 50 meV left. The size correction (after Kumagai and Oba) uses a static permittivity taken as 7 to 21 by axis. In our DFT code's perturbation theory with r²SCAN a polar vibration is too near zero in frequency to fix the permittivity, and that vibration is taken as real and very soft.", "The band edges are HSE06's, by our DFT code, 2.5 eV apart. Aligned by the mean electrostatic potential, HSE06's valence-band top lies 1.00 eV below r²SCAN's, and its conduction-band bottom 0.48 eV above r²SCAN's, whose gap is 1.03 eV with the supercell's settings. Unless it is said below, a deep level stays put while those edges move, so its depth changes by that edge's shift.", "The defect's levels aren't settled, since at a charge of −1 and −3 the whole cell rearranged. Started from the same rearrangement, the perfect supercell falls by 0.80 eV in PBEsol, so at the search's rough settings the crystal itself isn't stable.", "These further numbers aren't settled. A state at a charge of −3 isn't counted, since the whole cell rearranged. r²SCAN has only that state, and so no level. The formation energy in mid-gap is then 0.28 eV, under the conditions of growth that favour the defect most."]}, "run_times": {"this_property": ["Our DFT code, r²SCAN single point (12 atoms, 64 k-points): 7 s on 4 vCPUs (Intel Xeon 6975P-C).", "Our DFT code, HSE06 single point (12 atoms, 135 k-points): 71 s on 16 vCPUs (AMD EPYC).", "Our DFT code, r²SCAN single point with band energies (12 atoms, 120 k-points, bands at 4 k-points): 10 s on 4 vCPUs (Intel Xeon 6975P-C).", "Our DFT code, r²SCAN DFPT Γ-point phonons, permittivity and Born charges with their ground state (12 atoms, 128 k-points, further k-points of its own for the field's response): 3.9 min on 4 vCPUs (Intel Xeon 6975P-C).", "pydefect, finite-size charge corrections, 19 runs: 2 to 3 s each on 4 vCPUs, summing to 50 s.", "Its runs, timed or not, include those on the perfect crystal, and any on an element, but not those behind its hull of competing phases."]}}